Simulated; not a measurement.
{"formula": "MgHg2Te3", "space_group": "Cc", "property": "electronic permittivity and Born charges", "method": {"name": "HSE06 perturbation theory, with the ions held, on the structure from r²SCAN+rVV10", "program": "dft", "known_error": "In our tests of HSE06 on 19 crystals without moments, the electronic permittivity was typically 2% from the measured one, and at worst 35% too low."}, "notes": ["Those differ slightly, which adds to the error of any difference between the runs, and can by itself fail a check.", "The structure's stability wasn't tested in HSE06.", "The remaining notes are on the crystal's structure and ground state.", "The ground state's two gaps alone don't show whether spin–orbit coupling has inverted the bands.", "Without spin–orbit coupling, a narrow gap in r²SCAN+rVV10 of a compound of Sb, Te, Hg or Tl can be too wide as well as too narrow.", "With spin–orbit coupling a gap in r²SCAN+rVV10 is usually too narrow, unless the bands are inverted, so it needn't be nearer the real one than the gap without."], "caution": "Some of these results are doubtful; see the notes after them.", "structure": {"cell": {"a": 7.952, "b": 13.764, "c": 7.976, "beta": 109.63}, "sites": [["Mg", "4a", 0, 0.0832, 0], ["Hg", "4a", 0.0017, 0.4171, 1.0021], ["Hg", "4a", 0.0029, 0.2491, 0.504], ["Te", "4a", 0.3723, 0.0841, 0.1258], ["Te", "4a", 0.3799, 0.252, 0.6274], ["Te", "4a", 0.3798, 0.4196, 0.1303]], "relaxed_in": "r²SCAN+rVV10", "starting_structure": "a calculated one from the Open Quantum Materials Database"}, "values": {"electronic_permittivity": null, "refractive_index": null, "principal_refractive_indices": null, "birefringence": null, "reflectance_below_the_gap": null, "electronic_polarisability_Å3_per_formula_unit": null, "electronic_permittivity_tensor": null, "born_charges_e": null}, "ground_state": {"method": "r²SCAN+rVV10", "program": "dft", "energy_above_hull_meV_per_atom": 13, "magnetic_order": "none"}, "notes_on_the_results": {"notes": ["The numbers that follow are only as calculated, and are too unsure to count as results. The response to a field didn't converge with the k-points of our usual mesh, and no finer one was run.", "Electronic permittivity ε∞, with the ions held: 7.90 along b, and from 7.87 to 8.16 in the plane of a and c, with a mean of 7.97. Well below the gap and above the vibrations, the mean gives a refractive index of 2.824, and the birefringence is 0.052.", "Born charges in e, as means over directions: Mg +1.95, Hg1 +2.74, Hg2 +2.75, Te1 −2.50, Te2 −2.54, Te3 −2.41.", "Where the gap without exact exchange is narrow or closed, as it is here, HSE06's electronic permittivity can be far off.", "Spin–orbit coupling may invert the bands, and these values, which leave it out, could then be far off."]}, "run_times": {"this_property": ["HSE06 single point (12 atoms, 3×3×3 k-mesh): 58 s on 16 vCPUs (AMD EPYC).", "HSE06 DFPT permittivity and Born charges with their ground state (12 atoms, 3×3×3 k-mesh): 26 min on 32 vCPUs (AMD EPYC).", "r²SCAN DFPT permittivity and Born charges with their ground state (12 atoms, 3×3×3 k-mesh): 2.1 min on 16 vCPUs (AMD EPYC).", "r²SCAN DFPT permittivity and Born charges with their ground state (12 atoms, 96 k-points, further k-points of its own for the field's response): 11 min on 4 vCPUs (Intel Xeon 6975P-C).", "Together these used 16 vCPU-hours."]}}